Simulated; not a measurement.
{"title": "Selective deposition: binding and first reactions of Si(nPr)(OMe)₃ [trimethoxy(propyl)silane] on bare Ru(0001)", "notation": "A star marks what is bound to the surface. nPr is propyl and OMe is methoxo.", "series": [{"series": "Selective deposition: Si(nPr)(OMe)₃ [trimethoxy(propyl)silane] on each surface", "what_changes": "the surface"}, {"series": "Selective deposition: each inhibitor on bare Ru(0001)", "what_changes": "the inhibitor"}], "method": {"slab": "The slab was cut from the bulk crystal, with 4 atomic layers. The lowest 2 are held at the bulk's places. For this record DFT relaxed all but the 32 held atoms of the slab's 64 (Ru₆₄), in a periodic cell of 10.79 by 10.79 Å at 120° (1.01 nm²) that is 30 Å high.", "dft": "Plane-wave PAW DFT, with a cutoff of 540 eV (around which the plane waves fade out), a 3×3 mesh of k-points shifted from Γ by 0.5 and 0.5 of a step, Gaussian smearing of 0.2 eV and a dipole correction. Each gas is one molecule in a box, at the same cutoff. Structures were converged on r²SCAN+rVV10's own forces, to 0.03 eV/Å unless a doubt says otherwise, by our optimiser, in which a learned potential only chooses the next point. Each energy is then a single point with a search for lower electronic states, magnetic ones included. The values in optB88-vdW, rev-vdW-DF2 and RPBE are such single points on r²SCAN+rVV10's structures, and not those methods' own minima or saddles. RPBE has no dispersion term, so can put a state that dispersion binds, as it does a large adsorbed molecule, far too high.", "search_for_poses": "Poses of the whole molecule were proposed by the learned potential PET-MAD-S 1.6.0 and another learned potential, from 240 starts and by brief heating. DFT relaxed 6 of the lowest. The bound state is the lowest that stayed whole, of those and of the reactions' own starts, and a lower one may exist.", "search_for_reactions": "The sorts of reaction were chosen by rule, from the molecule's groups and the face's sites. Each was searched with the potential PET-MAD (PET-MAD-S 1.6, learned from r²SCAN without spin), with D3(BJ) added, from many docked starts at a few sites of each kind and from the lowest poses, by climbing from half-made bonds and by driving them. DFT followed the likeliest paths of the likeliest sorts, going by their tops and by how firmly their products are held. A product is its own path's, and a lower one may lie at another site. A saddle has a negative curvature in DFT, and was followed down on both sides. No barrier was searched for between the gas, the bound state and a path's own start. A lower path, or another reaction altogether, may exist.", "warnings": "The optimiser's points go through the program's interface for dynamics, which can warn of a trajectory's energy whenever the search jumps to an unrelated structure. A real change of electronic state at a given structure shows against its single point, and is then listed as a doubt.", "states": "All of these are r²SCAN+rVV10's, unless a key names another method. An atom's number is its place in the cell, and a bonded neighbour is any atom within about 1.3 times the sum of the covalent radii, which at a saddle can be a mere contact. Energies count from the surface before the step, with any arriving gas far away. An imaginary wavenumber is from DFT's curvature along a direction that the optimiser's model gave, so its size is a lower limit. Where a molecule has no bound empty level, its LUMO is a state of its box. A d band's centre is taken from 10 eV below the Fermi level to 5 eV above. The dipole is the whole cell's, and is positive where its positive end is on top. Positions are those of the molecule and the atoms that hold it, with the vacuum along +z."}, "known_errors": ["This method's transition states missed our check against measurements: r²SCAN+rVV10 put 18 of 19, mostly of small molecules on silicon and metals, lower against the gas than experiments do, and was off by 0.38 eV on average (76% of their mean size, or 3.7 decades in a rate at 250 °C), and rev-vdW-DF2 by 0.30 eV (59%). A second check judged r²SCAN+rVV10's mean errors by pass marks that we fixed beforehand. Its measurements are mostly of small molecules, and its desorptions mostly of weakly bound ones, near 200 K. The 55 free-energy barriers to desorption from metals were 22% off, mostly too high, which passes, but is no better than guessing one value for all (rev-vdW-DF2 was 30% off, mostly too low, and misses). Without Au and Ag r²SCAN+rVV10's error is 32%, which would miss. The 31 on bare oxides and graphite were 18% off, which passes (rev-vdW-DF2 was 29% off, and misses). The 20 prefactors of desorption were 1.5 decades off, mostly too high, which only just passes, but is no better than guessing one value for all. The 16 free-energy barriers to a first reaction on metals were 26% off, mostly too low, which misses (rev-vdW-DF2 was 26% off, mostly too low, and misses). The 14 free-energy barriers to a layer's decomposition on metals were 51% off, mostly too high, which misses, and is no better than guessing one value for all (rev-vdW-DF2 was 50% off, and misses). The worst was four times too high, in a perfect layer that left its fragments no free site, and 3 more layers gave no value. The 10 chances that a precursor reacts at a collision were 4.2 decades off, too high in 8, which misses, and is no better than guessing one value for all (rev-vdW-DF2 was 4.0 decades off, too high in 8, and misses). About half of those references are our estimates from the dose that saturates a face, whereas the calculation is for its best site. The 12 chances that H₂ or CH₄ reacts at a collision with a metal were 1.6 decades off, too high in 12, which passes (rev-vdW-DF2 was 1.0 decades off, too high in 10, and passes). The 43 full layers' densities were 27% off, which misses. On metals the outcome was right for 42 of 43 molecules that react on heating, and 18 of 27 that leave whole, which misses. Another 5 of its slowest cases hadn't ended. No rate was checked for a precursor of Mo, Ru or Hf, on a native oxide, or for any precursor on a layer.", "In r²SCAN+rVV10, 39 bound states moved by 0.02 eV on average (1% of the binding), and by 0.2 eV at most. The tops of 34 fastest reactions moved by 0.11 eV (11% of the barrier): four were lower by 0.1 to 0.5 eV, and three were higher, the worst by 0.8 and 1.2 eV. Once a slower reaction's top fell by 0.5 eV, which made it the fastest. Both searches share their potentials and their rules for sites, so they can miss the same path.", "Outside the rates, energies are electronic ones, extrapolated to no smearing, with no zero-point, thermal or entropy terms and no spin–orbit coupling. They hold for this slab and coverage, and the slab's size wasn't varied for this case.", "The face is one ideal slab, without steps, defects or impurities other than any that its description names, and it carries one such molecule in each cell.", "These are calculated steps on ideal slabs, and no forecast of whether or where a film grows, even where the methods agree. A rule that we built on such steps called 22 of 50 published cases of selective deposition rightly (44%), where always saying “no selectivity” gets 25."], "binding": {"value": {"quantity": "adsorption energy, which is negative where it binds. With its sign turned it's the barrier to desorption, if none lies in the way of adsorption", "eV": {"r²SCAN+rVV10": -1.86, "optB88-vdW": -1.58, "rev-vdW-DF2": -1.43, "RPBE": 0.61}, "agreement": "The slab's 3 methods with dispersion agree on the sign, and span 0.43 eV, or 23% of r²SCAN+rVV10's value. RPBE, without dispersion, has the opposite sign to r²SCAN+rVV10."}, "relaxed_poses_above_the_lowest_in_r²SCAN+rVV10_eV": "0.00, 0.00, 0.05, 0.13, 0.13, 0.70. These are the relaxations' own energies, before any search for a lower magnetic state.", "held_by": "2 bonds between its O and the face's Ru", "shortest_distances_Å": {"its O to the face's Ru": 2.26}, "states": {"the surface alone": {"bonded_neighbours_Å": {"Ru49": "9 Ru at 2.57 to 2.70", "Ru64": "9 Ru at 2.57 to 2.70"}, "bader_charges_e": {"Ru49": -0.06, "Ru64": -0.06}, "work_function_eV": 5.15, "d_band_centres_from_the_fermi_level_eV": {"Ru49": -1.65, "Ru64": -1.65}, "dipole_e_Å": 0.02}, "the free molecule": {"bonded_neighbours_Å": {"Si65": "O87 1.63, O82 1.63, O77 1.64, C68 1.85", "O77": "C76 1.42, Si65 1.64", "O87": "C86 1.42, Si65 1.63"}, "bader_charges_e": {"Si65": 3.23, "O77": -1.42, "O87": -1.42}, "homo_lumo_gap_eV": {"r²SCAN+rVV10": 6.5}}, "the bound molecule": {"bonded_neighbours_Å": {"Ru49": "O77 2.28, 9 Ru at 2.60 to 2.74", "Ru64": "O87 2.26, 9 Ru at 2.60 to 2.75", "Si65": "O82 1.63, O87 1.66, O77 1.67, C68 1.84", "O77": "C76 1.45, Si65 1.67, Ru49 2.28", "O87": "C86 1.44, Si65 1.66, Ru64 2.26"}, "bader_charges_e": {"Ru49": 0.1, "Ru64": 0.1, "Si65": 3.21, "O77": -1.39, "O87": -1.4, "sum over the atoms from the gas": -0.05}, "work_function_eV": 3.56, "dipole_e_Å": 0.9}}, "vibrations": {"method": "r²SCAN+rVV10, harmonic, with imaginary wavenumbers written as negative", "moving_atoms": "C6H16O3Si", "zero_point_energy_less_the_reactants_eV": 0.01, "wavenumbers_per_cm": [3113, 3085, 3081, 3075, 3063, 3055, 3052, 3043, 3025, 3011, 2998, 2974, 2971, 2965, 2920, 2895, 1494, 1493, 1482, 1480, 1473, 1472, 1469, 1465, 1461, 1455, 1452, 1449, 1410, 1390, 1349, 1318, 1227, 1223, 1201, 1199, 1195, 1176, 1161, 1157, 1075, 1072, 1044, 1025, 1002, 992, 908, 836, 801, 778, 770, 663, 652, 472, 442, 324, 297, 293, 273, 257, 248, 238, 227, 201, 188, 179, 167, 127, 126, 110, 102, 85, 61, 58, 49, 34, 27, -34]}, "positions_Å": "Ru49 1.35 0.79 12.35; Ru64 0.00 -1.57 12.34; Si65 0.27 -0.22 15.48; C66 -3.89 0.17 16.07; C67 -2.53 -0.50 15.92; C68 -1.39 0.52 15.77; H69 -4.69 -0.57 16.13; H70 -3.92 0.79 16.97; H71 -4.09 0.81 15.21; H72 -2.33 -1.17 16.77; H73 -2.55 -1.14 15.03; H74 -1.62 1.19 14.93; H75 -1.34 1.17 16.66; C76 1.72 1.97 15.29; O77 1.31 0.76 14.62; H78 1.77 1.80 16.37; H79 1.01 2.78 15.06; H80 2.70 2.24 14.91; C81 2.31 -1.09 16.94; O82 0.99 -0.56 16.90; H83 2.57 -1.25 17.99; H84 2.38 -2.04 16.40; H85 3.03 -0.39 16.50; C86 -0.07 -2.88 15.26; O87 0.19 -1.63 14.59; H88 -0.07 -2.74 16.34; H89 -1.05 -3.26 14.93; H90 0.70 -3.59 14.97"}, "reactions": [{"sort": "scission of one of its C–H bonds", "equation": "Si(nPr)(OMe)₃ → C₆H₁₅O₃Si* + H*, by C–H scission", "reacting_bonds": {"where_the_path's_search_began": "at a C bonded to one C, two H and one Si, over one Ru atom", "bonds_to_break": ["C68–H75"], "pairs_that_the_search_drew_together": ["H75–Ru49", "C68–Ru49"]}, "outcome": "One saddle was found on the path. The product has a lower form, which a learned potential found and DFT relaxed, and the way to it wasn't calculated. The reaction energy is that form's.", "values": [{"quantity": "barrier, from the bound molecule to the highest saddle", "eV": {"r²SCAN+rVV10": 0.45, "optB88-vdW": 0.65, "rev-vdW-DF2": 0.5, "RPBE": 0.83}, "agreement": "The slab's 3 methods with dispersion span 0.20 eV, or 44% of r²SCAN+rVV10's value."}, {"quantity": "energy of the highest saddle, from the reactants apart", "eV": {"r²SCAN+rVV10": -1.41, "optB88-vdW": -0.93, "rev-vdW-DF2": -0.93, "RPBE": 1.44}, "agreement": "The slab's 3 methods with dispersion agree on the sign, and span 0.48 eV, or 34% of r²SCAN+rVV10's value. RPBE, without dispersion, has the opposite sign to r²SCAN+rVV10."}, {"quantity": "reaction energy with all the products on the surface, from the reactants apart", "eV": {"r²SCAN+rVV10": -2.33, "optB88-vdW": -1.79, "rev-vdW-DF2": -1.81, "RPBE": 0.58}, "agreement": "The slab's 3 methods with dispersion agree on the sign, and span 0.54 eV, or 23% of r²SCAN+rVV10's value. RPBE, without dispersion, has the opposite sign to r²SCAN+rVV10."}], "states": [{"state": "the path's start", "is": "a minimum", "energy_eV": -1.73, "lengths_Å": {"C68–H75": 1.11, "H75–Ru49": 2.15, "C68–Ru49": 3.03}, "bonded_neighbours_Å": {"Ru49": "9 Ru at 2.56 to 2.75", "C68": "H74 1.10, H75 1.11, C67 1.53, Si65 1.84", "H75": "C68 1.11"}, "bader_charges_e": {"Ru49": -0.06, "C68": -0.79, "H75": 0.0, "sum over the atoms from the gas": -0.06}, "work_function_eV": 3.18, "dipole_e_Å": 1.11, "other_bonds_since_the_reactants": "Ru61–O82 and Ru64–O87 formed"}, {"state": "the saddle", "is": "a saddle", "energy_eV": -1.41, "lengths_Å": {"C68–H75": 1.5, "H75–Ru49": 1.69, "C68–Ru49": 2.34}, "imaginary_wavenumber_per_cm": 925, "bonded_neighbours_Å": {"Ru49": "H75 1.69, C68 2.34, 9 Ru at 2.65 to 2.74", "C68": "H74 1.10, C67 1.54, Si65 1.82, Ru49 2.34", "H75": "Ru49 1.69"}, "bader_charges_e": {"Ru49": 0.04, "C68": -0.97, "H75": -0.04, "sum over the atoms from the gas": -0.26}, "work_function_eV": 3.33, "dipole_e_Å": 1.02, "other_bonds_since_the_reactants": "Ru61–O82 and Ru64–O87 formed"}, {"state": "the path's end", "is": "a minimum", "energy_eV": -1.85, "lengths_Å": {"C68–H75": 2.3, "H75–Ru49": 1.86, "C68–Ru49": 2.2}, "bonded_neighbours_Å": {"Ru49": "H75 1.86, C68 2.20, 9 Ru at 2.65 to 2.80", "C68": "H74 1.10, C67 1.54, Si65 1.80, Ru49 2.20", "H75": "Ru54 1.80, Ru53 1.84, Ru49 1.86"}, "bader_charges_e": {"Ru49": 0.16, "C68": -1.03, "H75": -0.24, "sum over the atoms from the gas": -0.57}, "work_function_eV": 3.39, "dipole_e_Å": 0.98, "other_bonds_since_the_reactants": "Ru53–H75, Ru54–H75, Ru61–O82 and Ru64–O87 formed"}, {"state": "the settled product", "bonded_neighbours_Å": {"Ru49": "C68 2.17, 9 Ru at 2.58 to 2.75", "C68": "H74 1.10, C67 1.52, Si65 1.81, Ru49 2.17", "H75": "Ru58 1.88, Ru62 1.90, Ru57 1.91"}, "bader_charges_e": {"Ru49": 0.1, "C68": -1.04, "H75": -0.31}, "work_function_eV": 3.43, "dipole_e_Å": 0.96}], "positions_Å": {"the saddle": "Ru49 1.36 0.78 12.41; Ru61 -1.38 0.80 12.33; Ru64 -0.01 -1.59 12.34; Si65 -0.01 0.01 15.09; C66 4.00 0.67 15.62; C67 2.69 -0.06 15.40; C68 1.59 0.80 14.74; H69 4.74 0.01 16.10; H70 4.45 1.02 14.68; H71 3.86 1.55 16.25; H72 2.87 -0.95 14.78; H73 2.33 -0.45 16.36; H74 1.57 1.81 15.18; H75 2.39 1.38 13.61; C76 0.03 0.93 17.61; O77 -0.22 -0.15 16.72; H78 1.11 1.09 17.74; H79 -0.40 0.67 18.58; H80 -0.42 1.86 17.26; C81 -2.60 0.81 15.27; O82 -1.34 0.85 14.57; H83 -3.20 1.65 14.92; H84 -3.12 -0.13 15.05; H85 -2.42 0.89 16.35; C86 -0.01 -2.75 15.36; O87 -0.10 -1.55 14.57; H88 0.95 -3.24 15.13; H89 -0.07 -2.50 16.41; H90 -0.83 -3.41 15.06", "the settled product": "Ru49 1.38 0.81 12.33; Ru53 4.05 0.78 12.30; Ru57 -4.06 0.76 12.31; Ru58 5.38 3.14 12.32; Ru61 -1.36 0.79 12.34; Ru62 -2.70 3.15 12.31; Ru64 0.01 -1.58 12.34; Si65 0.17 0.05 15.10; C66 3.39 0.76 16.35; C67 2.97 0.40 14.92; C68 1.62 0.94 14.47; H69 4.41 0.42 16.55; H70 3.36 1.84 16.50; H71 2.73 0.29 17.07; H72 3.81 0.84 14.29; H73 3.04 -0.68 14.78; H74 1.54 2.01 14.73; H75 -4.06 2.36 13.37; C76 0.13 1.02 17.61; O77 0.05 -0.10 16.73; H78 0.69 1.85 17.18; H79 0.63 0.70 18.53; H80 -0.88 1.37 17.87; C81 -2.45 0.79 15.37; O82 -1.24 0.79 14.59; H83 -2.82 1.82 15.41; H84 -3.19 0.16 14.87; H85 -2.24 0.41 16.37; C86 -0.18 -2.68 15.37; O87 0.16 -1.52 14.58; H88 -0.06 -2.45 16.43; H89 -1.21 -2.98 15.15; H90 0.49 -3.49 15.07"}}, {"sort": "scission of its Si–OMe bond", "equation": "Si(nPr)(OMe)₃ → Si(nPr)(OMe)₂* + OMe*", "reacting_bonds": {"where_the_path's_search_began": "with only the ligand brought to a Ru atom bonded to nine Ru", "bonds_to_break": ["Si65–O87"], "pairs_that_the_search_drew_together": ["O87–Ru64"]}, "outcome": "One saddle was found on the path. The product has a lower form, which a learned potential found and DFT relaxed, and the way to it wasn't calculated. The reaction energy is that form's.", "values": [{"quantity": "barrier, from the bound molecule to the highest saddle", "eV": {"r²SCAN+rVV10": 0.13, "optB88-vdW": 0.22, "rev-vdW-DF2": 0.09, "RPBE": 0.59}, "agreement": "The slab's 3 methods with dispersion span 0.13 eV, or 100% of r²SCAN+rVV10's value."}, {"quantity": "energy of the highest saddle, from the reactants apart", "eV": {"r²SCAN+rVV10": -1.73, "optB88-vdW": -1.35, "rev-vdW-DF2": -1.35, "RPBE": 1.2}, "agreement": "The slab's 3 methods with dispersion agree on the sign, and span 0.38 eV, or 22% of r²SCAN+rVV10's value. RPBE, without dispersion, has the opposite sign to r²SCAN+rVV10."}, {"quantity": "reaction energy with all the products on the surface, from the reactants apart", "eV": {"r²SCAN+rVV10": -2.34, "optB88-vdW": -1.95, "rev-vdW-DF2": -1.93, "RPBE": 0.44}, "agreement": "The slab's 3 methods with dispersion agree on the sign, and span 0.41 eV, or 18% of r²SCAN+rVV10's value. RPBE, without dispersion, has the opposite sign to r²SCAN+rVV10."}], "states": [{"state": "the saddle", "is": "a saddle", "energy_eV": -1.73, "lengths_Å": {"Si65–O87": 2.17, "O87–Ru64": 3.11}, "imaginary_wavenumber_per_cm": 88, "bonded_neighbours_Å": {"Ru64": "Si65 2.41, 9 Ru at 2.59 to 2.77", "Si65": "O77 1.72, O82 1.82, O87 2.17, C68 1.89, Ru64 2.41", "O87": "C86 1.39, Ru59 2.11, Si65 2.17"}, "bader_charges_e": {"Ru64": -0.24, "Si65": 2.38, "O87": -1.18, "sum over the atoms from the gas": -0.49}, "work_function_eV": 3.89, "dipole_e_Å": 0.71, "other_bonds_since_the_reactants": "Ru59–O87, Ru60–O77 and Ru61–O82 formed"}, {"state": "the settled product", "bonded_neighbours_Å": {"Ru64": "Si65 2.34, 9 Ru at 2.60 to 2.75", "Si65": "O82 1.71, O77 1.72, C68 1.88, Ru64 2.34", "O87": "C86 1.42, Ru54 2.15, Ru59 2.17, Ru55 2.20"}, "bader_charges_e": {"Ru64": -0.34, "Si65": 2.35, "O87": -1.11}, "work_function_eV": 3.56, "dipole_e_Å": 0.89}]}], "rates": {"about": "Rates are by transition-state theory, from each named method's energies on r²SCAN+rVV10's structures, with a value for each temperature. The spread is the range of the methods' logarithms. rev-vdW-DF2 and optB88-vdW are close kin, so their agreement shows little. Gases are ideal, with their translation, rigid rotation, symmetry number and spin. Calculated vibrations are r²SCAN+rVV10's harmonic ones, of the whole molecule and of the surface's light atoms that it engages. A small imaginary one counts as real, and any under 50 cm⁻¹ is raised to that. Estimated vibrations come from a rule of ours, which turns a gas's rigid motions into soft vibrations and is fitted to calculated ones, so their prefactors are only typical ones. On 919 calculated states, most of them outside that fit, it misses the free energy's thermal part by 12% on average (about 13-fold in a rate at 280 °C), and by far more with bulky ligands, so it's shifted to match a like calculated state where there is one. Every site is taken to cover 0.2 nm², to match the calculated one, to ignore its neighbours and to trap each molecule that strikes it while it's empty. Desorption follows from that by detailed balance. “At once” marks a constant over kT/h, about 10¹³ s⁻¹, where this theory fails and no spread is given. A reaction's rate is how fast an unreacted site is converted for good, if that were its only reaction. A product can fall back until its by-product leaves, or until a further step uses it up, which is assumed to take a second. Only the time that a site spends unreacted is counted, so a rate can exceed that step's. An H atom that splits off an arriving molecule on a metal is assumed not to return. The rate includes the wait for a molecule, so it can't exceed the collisions, and methods that all reach that limit may still differ on the barrier. Tunnelling, other conformers and a weakly bound molecule's free gliding are left out, so the spread isn't the whole error. These are single steps on an ideal face, and not rates of growth.", "celsius": [150, 250, 350, 450], "gas_pressure_Pa": 10, "log10_collisions_with_a_site_per_second": [4.3, 4.3, 4.2, 4.2], "the_whole_molecule": {"vibrations": "calculated", "entropy_of_adsorption_J_per_mol_K_at_250_C_and_1_bar": -233, "desorption": {"log10_prefactor_per_second_at_250_C": 20.2, "arrhenius_activation_energy_eV_at_250_C": {"r²SCAN+rVV10": 1.8, "rev-vdW-DF2": 1.37, "optB88-vdW": 1.52}, "log10_rate_constant_per_second": {"r²SCAN+rVV10": [-1.2, 2.9, 5.6, 7.6], "rev-vdW-DF2": [3.9, 7.0, 9.1, 10.6], "optB88-vdW": [2.1, 5.6, 7.9, 9.6], "spread": [5.1, 4.1, 3.5, 3.0]}}, "log10_share_of_sites_taken_if_it_did_not_react": {"r²SCAN+rVV10": [0.0, 0.0, -1.4, -3.4], "rev-vdW-DF2": [-0.1, -2.7, -4.9, -6.4], "optB88-vdW": [0.0, -1.4, -3.7, -5.4], "spread": [0.1, 2.7, 3.5, 3.0]}}, "reactions": [{"equation": "Si(nPr)(OMe)₃ → C₆H₁₅O₃Si* + H*, by C–H scission", "note": "By r²SCAN+rVV10 at 350 °C its H could return within a second, so its rate holds only if that H is carried off.", "vibrations": "calculated and estimated", "over_its_transition_state_from_the_bound_molecule": {"log10_prefactor_per_second_at_250_C": 11.0, "arrhenius_activation_energy_eV_at_250_C": {"r²SCAN+rVV10": 0.33, "rev-vdW-DF2": 0.37, "optB88-vdW": 0.53}, "log10_rate_constant_per_second": {"r²SCAN+rVV10": [7.1, 7.8, 8.3, 8.7], "rev-vdW-DF2": [6.5, 7.4, 8.0, 8.4], "optB88-vdW": [4.7, 5.9, 6.7, 7.3], "spread": [2.4, 1.9, 1.6, 1.4]}}, "log10_reverse_rate_constant_per_second": {"r²SCAN+rVV10": [1.2, 3.2, 4.6, 5.5], "rev-vdW-DF2": [1.9, 3.7, 5.0, 5.9], "optB88-vdW": [1.9, 3.8, 5.0, 5.9], "spread": [0.7, 0.6, 0.4, 0.4]}, "log10_chance_that_a_colliding_molecule_reacts_before_it_leaves": {"r²SCAN+rVV10": [0.0, 0.0, 0.0, 0.0], "rev-vdW-DF2": [0.0, -0.2, -1.2, -2.2], "optB88-vdW": [0.0, -0.2, -1.2, -2.3], "spread": [0.0, 0.2, 1.2, 2.3]}, "log10_rate_per_site_per_second_if_it_were_the_only_reaction": {"r²SCAN+rVV10": [4.3, 4.3, 4.2, 4.1], "rev-vdW-DF2": [4.3, 4.1, 3.0, 2.0], "optB88-vdW": [4.2, 4.1, 3.0, 1.9], "spread": [0.1, 0.2, 1.2, 2.2]}}, {"equation": "Si(nPr)(OMe)₃ → Si(nPr)(OMe)₂* + OMe*", "note": "By r²SCAN+rVV10 at 350 °C its product mostly falls back, so its rate rests on the assumed further step, and would be higher if that is quicker, as when its parts move apart on the metal or one of them desorbs.", "vibrations": "calculated", "over_its_transition_state_from_the_bound_molecule": {"log10_prefactor_per_second_at_250_C": 11.0, "log10_rate_constant_per_second": {"r²SCAN+rVV10": [10.3, 10.4, 10.5, 10.6], "rev-vdW-DF2": [10.8, 10.8, 10.8, 10.9], "optB88-vdW": [9.2, 9.5, 9.7, 9.9], "spread": [1.6, 1.3, 1.1, 1.0]}}, "log10_rate_per_site_per_second_if_it_were_the_only_reaction": {"r²SCAN+rVV10": [4.3, 4.0, 2.1, -0.5], "rev-vdW-DF2": [4.3, 1.7, -1.3, -3.4], "optB88-vdW": [3.9, 1.9, -1.1, -3.2], "spread": [0.4, 2.3, 3.4, 2.9]}}]}, "run_times": ["placing of the adsorbate's starts, by geometry alone: 4 s on 4 vCPUs (AMD EPYC).", "relaxations with a learned potential, and not DFT, 2 runs (90 atoms): 1 to 42 s each on one shared H100.", "anneals by molecular dynamics, and relaxations with a learned potential, and not DFT, 3 runs (90 atoms): 36 to 98 s each on one shared H100.", "search for poses with the learned potential PET-MAD-S 1.6.0 and D3 (90 atoms): 1,317 s on 16 vCPUs (AMD EPYC).", "r²SCAN+rVV10 relaxation, with the learned potential PET-MAD choosing the steps, 9 runs (64 to 90 atoms): 83 to 381 s each on 16 vCPUs (AMD EPYC).", "r²SCAN+rVV10 single point, with a search for lower electronic states, 10 runs (64 to 90 atoms): 583 to 1,522 s each on 16 vCPUs (AMD EPYC, Intel Xeon).", "r²SCAN+rVV10 relaxation of a molecule in the DFT code, with the learned potential PET-MAD choosing the steps (26 atoms): 47 s on 8 vCPUs (AMD EPYC).", "r²SCAN+rVV10 single point of a molecule in the DFT code, with a search for lower electronic states (26 atoms): 46 s on 8 vCPUs (AMD EPYC).", "search for the step's paths with the learned potential PET-MAD and D3(BJ), 2 runs (90 atoms): 1,871 to 2,759 s each on 16 vCPUs (AMD EPYC).", "r²SCAN+rVV10 search for saddles and their ends in the DFT code, with the learned potential PET-MAD choosing the steps, 2 runs (90 atoms): 1,845 to 1,991 s each on 16 vCPUs (AMD EPYC).", "rev-vdW-DF2 single point, with a search for lower electronic states, 4 runs (64 to 90 atoms): 313 to 537 s each on 16 vCPUs (AMD EPYC).", "optB88-vdW single point, with a search for lower electronic states, 4 runs (64 to 90 atoms): 302 to 643 s each on 16 vCPUs (AMD EPYC, Intel Xeon).", "RPBE single point, with a search for lower electronic states, 4 runs (64 to 90 atoms): 231 to 330 s each on 16 vCPUs (AMD EPYC).", "rev-vdW-DF2 single point of a molecule in the DFT code, with a search for lower electronic states (26 atoms): 29 s on 8 vCPUs (AMD EPYC).", "optB88-vdW single point of a molecule in the DFT code, with a search for lower electronic states (26 atoms): 28 s on 8 vCPUs (AMD EPYC).", "RPBE single point of a molecule in the DFT code, with a search for lower electronic states (26 atoms): 16 s on 8 vCPUs (AMD EPYC).", "rev-vdW-DF2 single points on 3 structures in the DFT code, with a search for lower electronic states, 2 runs (90 atoms): 952 to 961 s each on 16 vCPUs (AMD EPYC).", "optB88-vdW single points on 3 structures in the DFT code, with a search for lower electronic states, 2 runs (90 atoms): 928 to 979 s each on 16 vCPUs (AMD EPYC).", "RPBE single points on 3 structures in the DFT code, with a search for lower electronic states, 2 runs (90 atoms): 938 to 2,133 s each on 16 vCPUs (AMD EPYC, Intel Xeon).", "r²SCAN+rVV10 force constants by finite differences in the DFT code, 6 runs (90 atoms): 2,684 to 3,658 s each on 16 vCPUs (AMD EPYC).", "r²SCAN+rVV10 force constants by finite differences in the DFT code (26 atoms): 1,872 s on 8 vCPUs (AMD EPYC)."]}